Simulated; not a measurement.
{"formula": "Li2MnGeO4", "space_group": "Pmn2_1", "property": "relaxed structure and formation energy", "method": {"name": "r²SCAN+U (U = 1.7 eV on Mn)", "program": "dft", "known_error": "On oxides and halides with a U in our tests, it missed measured formation enthalpies by 0.03 eV per atom and volumes by 1% on average. Its competing phases and elements may have used any of our builds. Put on one zero, their energies agreed within 0.13 meV per atom in nine of ten, but about one magnetic run in fifty ended in another state."}, "notes": ["A learned potential took the relaxation's first steps, and DFT finished it. No distortion of lower symmetry was looked for, except any that an order of spins or orbitals brings, so the crystal may be unstable against one.", "The hull is built from a list of measured and predicted phases of these elements, in the same method. Most of those were relaxed by a learned potential and then loosely by DFT, which in a few left the potential's cell as it was.", "The energies of the metals with a U, and of O₂, F₂ and Cl₂, each have a shift that is fitted to measured formation enthalpies.", "A label such as O1 counts that element's sites, in the structure's order.", "The formation energy is relative to bcc Li, Mn's fitted energy, diamond Ge and O₂'s fitted energy.", "Our list of phases has no other structure of this formula, so none was compared.", "The relaxed crystal is itself among the listed phases, one from the Materials Project.", "Its gap is called direct or indirect in the zone of the magnetic cell, which is twice as large as the crystal's primitive cell and folds its bands.", "In our tests on oxides of divalent Mn or Ni, the gap in r²SCAN with a U was mostly too narrow, by up to 1.8 eV.", "r²SCAN+U can choose the wrong magnetic order, or give one to a crystal that really has none."], "structure": {"cell": {"a": 6.464, "b": 5.446, "c": 5.057}, "sites": [["Li", "4b", 0.2497, 0.1691, 0], ["Mn", "2a", 0, 0.3235, 0.4977], ["Ge", "2a", 0, 0.6779, 0.0062], ["O", "2a", 0, 0.3666, 0.9061], ["O", "2a", 0, 0.6819, 0.3548], ["O", "4b", 0.2224, 0.8281, 0.8874]], "relaxed_in": "r²SCAN+U (U = 1.7 eV on Mn)", "before_relaxation": {"source": "a calculated one from the Materials Project", "space_group": "Pmn2_1", "cell": {"a": 6.519, "b": 5.561, "c": 5.157}, "sites": [["Li", "4b", 0.2496, 0.168, 0], ["Mn", "2a", 0, 0.3306, 0.4977], ["Ge", "2a", 0, 0.678, 0.0051], ["O", "2a", 0, 0.3696, 0.9039], ["O", "2a", 0, 0.6831, 0.351], ["O", "4b", 0.2235, 0.8276, 0.8875]]}}, "values": {"formation_energy_eV_per_atom": -2.177, "energy_above_hull_meV_per_atom": 0, "band_gap_eV": 3.0, "gap_is_direct": false, "least_direct_gap_eV": 3.01, "density_g_per_cm3": 3.83, "volume_Å3_per_atom": 11.13, "magnetic_order": "antiferromagnetic", "kind_of_order_is_decided_in_this_method": true, "net_moment_μB_per_formula_unit": 0.0, "dimensions_of_bonding": 3, "is_polar": true, "nearest_neighbours_Å": {"Ge–O": 1.76, "Li–O": 1.95, "Mn–O": 2.05}, "neighbours": {"Li": "4 O (2 at 1.95, 1 at 1.97 and 1 at 2.00 Å) [LiO₄ tetrahedron]", "Mn": "4 O (2 at 2.05 and 2 at 2.08 Å) [MnO₄ tetrahedron, angles 104 to 122°]", "Ge": "4 O (3 at 1.76 and 1 at 1.77 Å) [GeO₄ tetrahedron]", "O1": "1 Ge at 1.77 Å, 2 Li at 2.00 Å and 1 Mn at 2.08 Å", "O2": "1 Ge at 1.76 Å, 2 Li at 1.95 Å and 1 Mn at 2.08 Å", "O3": "1 Ge at 1.76 Å, 2 Li at 1.95 and 1.97 Å and 1 Mn at 2.05 Å"}, "shortest_distances_of_other_pairs_Å": {"Li–Ge": 3.09, "Li–Mn": 3.11, "Li–Li": 3.13, "Mn–Ge": 3.15}, "lowest_mixture_of_other_formulas": [{"formula": "Li2GeO3", "space_group": "C2/c", "share_of_atoms": 0.75, "formation_energy_eV_per_atom": -2.207, "structure_is_by_analogy": true}, {"formula": "MnO", "space_group": "Fm-3m", "share_of_atoms": 0.25, "formation_energy_eV_per_atom": -1.97, "structure_is_from": "the Materials Project"}], "energy_above_that_mixture_meV_per_atom": -29}, "notes_on_the_results": {"notes": ["Through its 4 O, Li shares corners with 4 Li (Li–O–Li 106 to 112°), 4 Mn and 4 Ge. Through its 4 O, Mn shares corners with 8 Li and 4 Ge. Through its 4 O, Ge shares corners with 8 Li and 4 Mn.", "The Li₂GeO₃ in the mixture lies 5 meV per atom below a measured form, which is in space group Cmc2_1 (COD 8103600).", "Occupations of the d shells' natural orbitals, out of 1 for each spin, with U = 1.7 eV on Mn: Mn, majority 1.00 × 2, 0.99 × 3 and minority 0.08, 0.07, 0.06, 0.04, 0.02."]}, "run_times": {"relaxation_and_ground_state": ["The learned potential PET-OMat, first guess at the structure, which DFT may not use (16 atoms): 7 s on 4 vCPUs (Intel Xeon).", "r²SCAN+U single point, 9 runs (spin-polarised): from 6 s to 17 s (both of those: 32 atoms, 32 k-points, light settings) on 16 vCPUs, summing to 1.7 min.", "r²SCAN+U single point, 9 runs (spin-polarised): from 16 s (16 atoms, 54 k-points, light settings) to 3.2 min (32 atoms, 5×5×5 k-mesh) on 4 vCPUs (Intel Xeon), summing to 6.6 min.", "r²SCAN+U relaxation (16 atoms, 54 k-points, spin-polarised, 6 steps): 8 s on 16 vCPUs (AMD EPYC).", "r²SCAN+U single point with band energies (32 atoms, 5×5×5 k-mesh, bands at 76 k-points, spin-polarised): 38 s on 16 vCPUs (AMD EPYC).", "r²SCAN+U single point with band energies (32 atoms, 5×5×5 k-mesh, bands at 24 k-points, spin-polarised): 2.1 min on 4 vCPUs (Intel Xeon 6975P-C).", "Together these used 75 vCPU-minutes."]}}